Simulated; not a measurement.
{"series": "A free film of polar orthorhombic (Pca2₁) HfO2 with (001) faces, 6 layers of cations thick, at its crystal's own lattice, with n × (F⁻ added on the polarisation's positive face and O replaced by F on its negative one) in the cell", "what_changes": "the number n", "about": "These values are gathered from the members' own records, and the series may have further members that aren't given here. A pair of members is compared in the methods that have both. The methods disagree on it if two put it in opposite orders, each by more than any stated margin, and it's otherwise too close to tell if one is within that margin. Signs are counted likewise. A percentage is null where the mean size is within the margin. Agreement between methods doesn't show that they're right.", "quantities": [{"quantity": "the film's energy over the compound's usual crystal, against free HF and H2O at 0 K, in meV per cation", "methods_and_checks": ["Single points, in VASP unless another code is named, on r²SCAN+rVV10 structures that the learned potential PET-MAD searched, at 0 K with static nuclei. One-shot HSE06 is HSE06's energy and levels on r²SCAN+rVV10's orbitals, without self-consistency. It hasn't been checked against measurements. A search with twice the effort, from another seed, found a lower form, by over 0.02 J/m², in 3 of 34 films with an ending or moved ions that keep their phase. The largest gain was 0.09 J/m², or 8% of their mean surface energy. The records give the forms so found, but a film with no such start may have missed as much."], "members": [{"member": "n = 1", "r²SCAN+rVV10": 419.4, "r²SCAN": 376.1, "PBEsol": 362.8, "LDA": 388.6, "one-shot HSE06": 365.9, "HSE06": 365.5}, {"member": "n = 2", "note": "It has left its phase, as it was cut, and its middle fits the monoclinic (P2₁/c) crystal.", "r²SCAN+rVV10": 50.6, "r²SCAN": 0.2, "PBEsol": 18.7, "LDA": 26.6, "one-shot HSE06": 1.8, "HSE06": 1.4}], "agreement": {"margin": 3.0, "all methods": {"on_each_member's_sign": {"agree": 1, "disagree": 0, "too_close_to_tell": 1}, "on_each_pair's_order": {"agree": 1, "disagree": 0}}, "r²SCAN against r²SCAN+rVV10": {"on_each_member's_sign": {"agree": 1, "disagree": 0, "too_close_to_tell": 1}, "on_each_pair's_order": {"agree": 1, "disagree": 0}, "mean_difference": -46.8, "mean_absolute_difference_as_percent_of_the_mean_size": 19.9, "mean_absolute_difference_in_changes_between_members_as_percent_of_their_mean_size": 1.9}, "PBEsol against r²SCAN+rVV10": {"on_each_member's_sign": {"agree": 2, "disagree": 0}, "on_each_pair's_order": {"agree": 1, "disagree": 0}, "mean_difference": -44.2, "mean_absolute_difference_as_percent_of_the_mean_size": 18.8, "mean_absolute_difference_in_changes_between_members_as_percent_of_their_mean_size": 6.7}, "LDA against r²SCAN+rVV10": {"on_each_member's_sign": {"agree": 2, "disagree": 0}, "on_each_pair's_order": {"agree": 1, "disagree": 0}, "mean_difference": -27.4, "mean_absolute_difference_as_percent_of_the_mean_size": 11.7, "mean_absolute_difference_in_changes_between_members_as_percent_of_their_mean_size": 1.8}, "one-shot HSE06 against r²SCAN+rVV10": {"on_each_member's_sign": {"agree": 1, "disagree": 0, "too_close_to_tell": 1}, "on_each_pair's_order": {"agree": 1, "disagree": 0}, "mean_difference": -51.2, "mean_absolute_difference_as_percent_of_the_mean_size": 21.8, "mean_absolute_difference_in_changes_between_members_as_percent_of_their_mean_size": 1.3}, "HSE06 against r²SCAN+rVV10": {"on_each_member's_sign": {"agree": 1, "disagree": 0, "too_close_to_tell": 1}, "on_each_pair's_order": {"agree": 1, "disagree": 0}, "mean_difference": -51.5, "mean_absolute_difference_as_percent_of_the_mean_size": 21.9, "mean_absolute_difference_in_changes_between_members_as_percent_of_their_mean_size": 1.3}}}, {"quantity": "the film's gap, in eV", "methods_and_checks": ["Single points, in VASP unless another code is named, on r²SCAN+rVV10 structures that the learned potential PET-MAD searched, at 0 K with static nuclei. One-shot HSE06 is HSE06's energy and levels on r²SCAN+rVV10's orbitals, without self-consistency. The crystals' ionisation energies in HSE06, one-shot or self-consistent, against 9 from photoemission on oxides and GaN: 7% off on average (our mark is 10%), and 3 are too large in size; the changes between them are 71% off (mark 50%), and 24 of 27 go the right way. This missed our marks. A search with twice the effort, from another seed, found a lower form, by over 0.02 J/m², in 3 of 34 films with an ending or moved ions that keep their phase. The largest gain was 0.09 J/m², or 8% of their mean surface energy. The records give the forms so found, but a film with no such start may have missed as much. One-shot gaps are wider than self-consistent ones by 10% in TiO2, 32% in CeO2, and within 5% of them in our other compounds that had both."], "members": [{"member": "n = 1", "r²SCAN+rVV10": 4.0, "one-shot HSE06": 5.18, "HSE06": 5.14}, {"member": "n = 2", "note": "It has left its phase, as it was cut, and its middle fits the monoclinic (P2₁/c) crystal.", "r²SCAN+rVV10": 4.54, "one-shot HSE06": 5.77, "HSE06": 5.65}], "agreement": {"margin": 0.05, "all methods": {"on_each_member's_sign": {"agree": 2, "disagree": 0}, "on_each_pair's_order": {"agree": 1, "disagree": 0}}, "one-shot HSE06 against r²SCAN+rVV10": {"on_each_member's_sign": {"agree": 2, "disagree": 0}, "on_each_pair's_order": {"agree": 1, "disagree": 0}, "mean_difference": 1.2, "mean_absolute_difference_as_percent_of_the_mean_size": 28.2, "mean_absolute_difference_in_changes_between_members_as_percent_of_their_mean_size": 9.3}, "HSE06 against r²SCAN+rVV10": {"on_each_member's_sign": {"agree": 2, "disagree": 0}, "on_each_pair's_order": {"agree": 1, "disagree": 0}, "mean_difference": 1.12, "mean_absolute_difference_as_percent_of_the_mean_size": 26.3, "mean_absolute_difference_in_changes_between_members_as_percent_of_their_mean_size": 5.6}}}, {"quantity": "the vacuum's level beside the polarisation's negative face, over that beside its positive one, in eV", "methods_and_checks": ["Single points, in VASP unless another code is named, on r²SCAN+rVV10 structures that the learned potential PET-MAD searched, at 0 K with static nuclei. One-shot HSE06 is HSE06's energy and levels on r²SCAN+rVV10's orbitals, without self-consistency. It hasn't been checked against measurements. A search with twice the effort, from another seed, found a lower form, by over 0.02 J/m², in 3 of 34 films with an ending or moved ions that keep their phase. The largest gain was 0.09 J/m², or 8% of their mean surface energy. The records give the forms so found, but a film with no such start may have missed as much."], "members": [{"member": "n = 1", "r²SCAN+rVV10": 0.99, "r²SCAN": 0.99, "PBEsol": 0.93, "LDA": 0.94}, {"member": "n = 2", "note": "It has left its phase, as it was cut, and its middle fits the monoclinic (P2₁/c) crystal.", "r²SCAN+rVV10": 0.0, "r²SCAN": 0.0, "PBEsol": 0.0, "LDA": 0.0}], "agreement": {"margin": 0.05, "all methods": {"on_each_member's_sign": {"agree": 1, "disagree": 0, "too_close_to_tell": 1}, "on_each_pair's_order": {"agree": 1, "disagree": 0}}, "r²SCAN against r²SCAN+rVV10": {"on_each_member's_sign": {"agree": 1, "disagree": 0, "too_close_to_tell": 1}, "on_each_pair's_order": {"agree": 1, "disagree": 0}, "mean_difference": 0.0, "mean_absolute_difference_as_percent_of_the_mean_size": 0.0, "mean_absolute_difference_in_changes_between_members_as_percent_of_their_mean_size": 0.0}, "PBEsol against r²SCAN+rVV10": {"on_each_member's_sign": {"agree": 1, "disagree": 0, "too_close_to_tell": 1}, "on_each_pair's_order": {"agree": 1, "disagree": 0}, "mean_difference": -0.03, "mean_absolute_difference_as_percent_of_the_mean_size": 6.1, "mean_absolute_difference_in_changes_between_members_as_percent_of_their_mean_size": 6.1}, "LDA against r²SCAN+rVV10": {"on_each_member's_sign": {"agree": 1, "disagree": 0, "too_close_to_tell": 1}, "on_each_pair's_order": {"agree": 1, "disagree": 0}, "mean_difference": -0.025, "mean_absolute_difference_as_percent_of_the_mean_size": 5.1, "mean_absolute_difference_in_changes_between_members_as_percent_of_their_mean_size": 5.1}}}]}